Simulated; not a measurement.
{"formula": "NaPd3O4", "space_group": "Pm-3n", "property": "electric field gradients and quadrupole couplings", "method": {"name": "r²SCAN", "program": "dft", "known_error": "In our tests on 74 crystals, 83 quadrupole couplings of various elements lay typically 10% from the measured ones, and within 25% four times in five, though small ones can be far off."}, "notes": ["The gradients are for atoms at rest. Vzz is the tensor's principal value of largest size. A coupling is the size of eQVzz/h, for the isotope's tabulated quadrupole moment Q (Stone, IAEA, INDC(NDS)-0833, 2021)."], "values": {"sites": {"Na": {"Vzz_1e21_V_per_m2": 0.0}, "Pd": {"Vzz_1e21_V_per_m2": null}, "O": {"Vzz_1e21_V_per_m2": -15.6, "asymmetry": 0.0, "Vzz_axis": "along ⟨111⟩", "isotope": "17O", "quadrupole_coupling_size_MHz": 9.63, "highest_NQR_line_MHz": 2.89}}}, "structure": {"cell": {"a": 5.666}, "sites": [["Na", "2a", 0, 0, 0], ["Pd", "6c", 0.25, 0, 0.5], ["O", "8e", 0.25, 0.25, 0.25]], "relaxed_in": "r²SCAN", "starting_structure": "a calculated one from the Materials Project"}, "ground_state": {"method": "r²SCAN", "program": "dft", "energy_above_hull_meV_per_atom": 0, "magnetic_order": "none"}, "notes_on_the_results": {"notes": ["In 10²¹ V/m², Vzz comes out as +1.97 (asymmetry 0.00) at Pd. That isn't given as a value, since it's what is left of large parts that cancel, on which our codes have disagreed.", "Among the atoms of O, Vzz lies along 4 different directions.", "By Löwdin's projections, O's p orbital along the axis of Vzz holds 1.91 electrons, and the two across it 1.54 each on average. These counts move charge from anions to cations, so they compare only between sites with like neighbours, and to about 0.03 electron. In our tests such counts followed large changes of a gradient, but not always those of about 10%."]}, "run_times": {"this_property": ["r²SCAN single point with electric field gradients (16 atoms, 11×11×11 k-mesh): 8 s on 16 vCPUs (AMD EPYC).", "r²SCAN single point with electric field gradients (16 atoms, 500 k-points): 12 s on 4 vCPUs (AMD EPYC).", "r²SCAN single point (16 atoms, 500 k-points): 18 s on 4 vCPUs (AMD EPYC).", "Together these used 4.1 vCPU-minutes."]}}